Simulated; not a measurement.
{"formula": "Ca4ZnFe3Si8O24", "space_group": "P2", "property": "magnetic ground state among collinear orders", "method": {"name": "r²SCAN+U (U = 2.5 eV on Fe)", "program": "dft", "known_error": "On oxides and halides with a U in our tests, it told rightly whether a magnet has a net moment or is an antiferromagnet in 158 of 184, missed measured ordered moments by 0.3 μB on average, and gave an order to 10 of 11 that really have none. Its competing phases and elements may have used any of our builds. Put on one zero, their energies agreed within 0.13 meV per atom in nine of ten, but about one magnetic run in fifty ended in another state."}, "notes": ["The moments are spins alone, and a site's is that within a sphere whose radius is about 0.4 of its atom's shortest bond.", "A label such as Fe1 counts that element's sites, in the structure's order.", "In our tests on oxides, the gap in r²SCAN with a U missed measured ones by 0.5 eV on average, and was about as often too wide as too narrow."], "caution": "Some of these results are doubtful; see the notes after them.", "values": {"magnetic_order": "ferrimagnetic", "kind_of_order_is_decided_in_this_method": false, "net_moment_μB_per_formula_unit": 4.0, "magnetisation_T": 0.1, "site_moments_μB": {"Fe1": 3.49, "Fe2": -3.48, "Fe3": 3.48, "O3": 0.05, "O10": 0.05}, "list_of_orders": [{"order": "the ground state's order (spins opposed in none of the Fe1–Fe3 pairs at 3.10 Å, all of the Fe1–Fe2 pairs at 5.71 Å and all of the Fe2–Fe3 pairs at 6.67 Å)", "energy_meV_per_magnetic_atom": -1.1}, {"order": "spins opposed in none of the Fe1–Fe3 pairs at 3.10 Å, all of the Fe1–Fe2 pairs at 5.71 Å and half of the Fe2–Fe3 pairs at 6.67 Å", "energy_meV_per_magnetic_atom": -0.9}, {"order": "spins opposed in none of the Fe1–Fe3 pairs at 3.10 Å, half of the Fe1–Fe2 pairs at 5.71 Å and half of the Fe2–Fe3 pairs at 6.67 Å", "energy_meV_per_magnetic_atom": -0.6}, {"order": "parallel spins", "energy_meV_per_magnetic_atom": 0}, {"order": "spins opposed in all of the Fe1–Fe3 pairs at 3.10 Å, all of the Fe1–Fe2 pairs at 5.71 Å and half of the Fe2–Fe3 pairs at 6.67 Å", "energy_meV_per_magnetic_atom": 4.6}]}, "structure": {"cell": {"a": 5.258, "b": 9.012, "c": 9.837, "beta": 104.99}, "sites": [["Ca", "1a", 0, 0, 0], ["Ca", "1b", 0, 0.4975, 0.5], ["Ca", "1c", 0.5, 0.5982, 0], ["Ca", "1d", 0.5, 0.0982, 0.5], ["Zn", "1a", 0, 0.3917, 0], ["Fe", "1b", 0, 0.8892, 0.5], ["Fe", "1c", 0.5, 0.2059, 0], ["Fe", "1d", 0.5, 0.7064, 0.5], ["Si", "2e", 0.0144, 0.7035, 0.2115], ["Si", "2e", 0.0182, 0.2064, 0.7127], ["Si", "2e", 0.4802, 0.3909, 0.2869], ["Si", "2e", 0.4855, 0.8892, 0.7884], ["O", "2e", 0.0729, 0.0522, 0.363], ["O", "2e", 0.0766, 0.5487, 0.8631], ["O", "2e", 0.0952, 0.706, 0.3802], ["O", "2e", 0.0971, 0.2095, 0.8813], ["O", "2e", 0.2425, 0.3185, 0.3505], ["O", "2e", 0.2472, 0.8153, 0.8505], ["O", "2e", 0.253, 0.7774, 0.1495], ["O", "2e", 0.2591, 0.2785, 0.6513], ["O", "2e", 0.3955, 0.3891, 0.1177], ["O", "2e", 0.4048, 0.889, 0.6197], ["O", "2e", 0.4253, 0.0434, 0.1359], ["O", "2e", 0.4268, 0.5447, 0.6375]], "relaxed_in": "r²SCAN+U (U = 2.5 eV on Fe)", "starting_structure": "a calculated one from the Materials Project"}, "ground_state": {"method": "r²SCAN+U", "program": "dft", "energy_above_hull_meV_per_atom": 3}, "notes_on_the_results": {"notes": ["By their coarse meshes of k-points, the list's energies can be several meV off.", "The magnetic order is undecided, since the lowest states are too close to rank with confidence. One of them has opposed spins and no net moment, and the values are for another. Spins are parallel out to 5.26 Å, and opposed in all of the Fe1–Fe2 pairs at 5.71 Å and in all of the Fe2–Fe3 pairs at 6.67 Å.", "This is the lowest state found from 17 collinear starts. The list's distances and energies, per Fe, are from rougher runs with fewer k-points, on the structure relaxed from parallel spins. With the full k-points, and relaxed only where that promised a gain, this state lies 1.1 meV per Fe below parallel spins. Relaxing this order promised next to no gain, so its structure is the one to which the parallel start relaxed. In the rougher runs, an opposed order at −0.6 meV per Fe has a gap in r²SCAN+U that is 0.08 eV wider than parallel spins'. The list leaves out further states, from −0.2 up.", "The electrons with a U may settle in several states, and this is the lowest that a search found in this cell."]}}